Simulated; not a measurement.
{"formula": "Ti5Pt4Au", "space_group": "P4/mmm", "property": "relaxed structure and formation energy", "method": {"name": "r²SCAN", "program": "dft", "known_error": "On alloys and other crystals with few anions or none in our tests, it missed measured formation enthalpies by 0.05 eV per atom and volumes by 1.5% on average. Its competing phases and elements may have used any of our builds. Put on one zero, their energies agreed within 0.13 meV per atom in nine of ten, but about one magnetic run in fifty ended in another state."}, "notes": ["A learned potential took the relaxation's first steps, and DFT finished it. No distortion of lower symmetry was looked for, except any that an order of spins or orbitals brings, so the crystal may be unstable against one.", "The values with spin–orbit coupling rest on a further run, with no atom moved and the spins started along c. All the others leave it out.", "The hull is built from a list of measured and predicted phases of these elements, in the same method. Most of those were relaxed by a learned potential and then loosely by DFT, which in a few left the potential's cell as it was.", "In our tests the cohesive energies of 22 transition metals missed by 0.4 eV per atom on average, and a compound carries its elements' errors in proportion.", "The states at the Fermi level are averaged over about 0.1 eV.", "A label such as Ti1 counts that element's sites, in the structure's order.", "The formation energy is relative to ω-Ti (lower in r²SCAN than its usual form), fcc Pt and fcc Au.", "Our list of phases has no other structure of this formula, so none was compared.", "r²SCAN can give a metal moments that are too large, or that the real one lacks, and can choose the wrong order."], "caution": "Some of these results are doubtful; see the notes after them.", "structure": {"cell": {"a": 2.829, "c": 19.555}, "sites": [["Ti", "1a", 0, 0, 0], ["Ti", "2g", 0, 0, 0.1975], ["Ti", "2g", 0, 0, 0.3941], ["Pt", "2h", 0.5, 0.5, 0.0985], ["Pt", "2h", 0.5, 0.5, 0.2964], ["Au", "1d", 0.5, 0.5, 0.5]], "relaxed_in": "r²SCAN", "before_relaxation": {"source": "a calculated one from the Alexandria database", "space_group": "P4/mmm", "cell": {"a": 2.841, "c": 19.664}, "sites": [["Ti", "1a", 0, 0, 0], ["Ti", "2g", 0, 0, 0.1971], ["Ti", "2g", 0, 0, 0.393], ["Pt", "2h", 0.5, 0.5, 0.0983], ["Pt", "2h", 0.5, 0.5, 0.2959], ["Au", "1d", 0.5, 0.5, 0.5]]}}, "values": {"formation_energy_eV_per_atom": -0.873, "energy_above_hull_meV_per_atom": 27, "cohesive_energy_eV_per_atom": 5.83, "band_gap_eV": 0.0, "states_at_fermi_level_per_eV_per_atom": 0.63, "unenhanced_sommerfeld_coefficient_mJ_per_K2_per_mol_of_atoms": 1.48, "density_g_per_cm3": 12.91, "volume_Å3_per_atom": 15.65, "magnetic_order": "antiferromagnetic", "kind_of_order_is_decided_in_this_method": false, "net_moment_μB_per_formula_unit": 0.0, "formation_energy_with_spin_orbit_eV_per_atom": -0.875, "band_gap_with_spin_orbit_eV": 0.0, "states_at_fermi_level_with_spin_orbit_per_eV_per_atom": 0.64, "dimensions_of_bonding": 3, "is_polar": false, "nearest_neighbours_Å": {"Ti–Pt": 2.77, "Au–Au": 2.83}, "neighbours": {"Ti1": "8 Pt at 2.78 Å and 4 Ti at 2.83 Å [cuboctahedron]", "Ti2": "8 Pt at 2.78 Å and 4 Ti at 2.83 Å [cuboctahedron]", "Ti3": "4 Pt at 2.77 Å, 4 Ti at 2.83 Å and 4 Au at 2.88 Å [cuboctahedron]", "Pt1": "8 Ti at 2.78 Å and 4 Pt at 2.83 Å [cuboctahedron]", "Pt2": "8 Ti (4 at 2.77 and 4 at 2.78 Å) and 4 Pt at 2.83 Å [cuboctahedron]", "Au": "4 Au at 2.83 Å and 8 Ti at 2.88 Å [cuboctahedron]"}, "shortest_distances_of_other_pairs_Å": {"Pt–Au": 3.98}, "lowest_mixture_of_other_formulas": [{"formula": "TiPt", "space_group": "P2_1/m", "share_of_atoms": 0.65, "formation_energy_eV_per_atom": -1.005, "structure_is_by_analogy": true}, {"formula": "Ti5Pt3", "space_group": "P-4m2", "share_of_atoms": 0.2, "formation_energy_eV_per_atom": -0.866, "structure_is_by_analogy": true}, {"formula": "TiAu2", "space_group": "Cmcm", "share_of_atoms": 0.15, "formation_energy_eV_per_atom": -0.489, "structure_is_from": "our own calculations"}], "energy_above_that_mixture_meV_per_atom": 27}, "notes_on_the_results": {"notes": ["The magnetic order is undecided, since the lowest states are too close to rank with confidence."]}, "run_times": {"relaxation_and_ground_state": ["The learned potential PET-MAD, first guess at the structure, which DFT may not use (10 atoms): 9 s on 4 vCPUs (AMD EPYC).", "r²SCAN single point, 14 runs (10 atoms): from 13 s to 49 s (both of those: 288 k-points, spin-polarised, light settings) on 4 vCPUs, summing to 6.8 min.", "r²SCAN single point, 15 runs (spin-polarised): from 15 s (10 atoms, 676 k-points) to 57 s (20 atoms, 162 k-points, light settings) on 16 vCPUs (Intel Xeon), summing to 7.2 min.", "r²SCAN relaxation, 4 runs (spin-polarised): from 19 s (10 atoms, 242 k-points, 5 steps) to 91 s (20 atoms, 338 k-points, 3 steps) on 16 vCPUs (Intel Xeon), summing to 2.9 min.", "r²SCAN single point, 8 runs (20 atoms, spin-polarised, light settings): from 2.5 min (144 k-points) to 5.8 min (169 k-points) on 16 vCPUs (Intel Xeon), summing to 31 min.", "r²SCAN single point with band energies (20 atoms, 338 k-points, bands at 110 k-points, spin-polarised): 2.1 min on 16 vCPUs (Intel Xeon).", "r²SCAN single point with density of states (20 atoms, 98 k-points, 784-point k-mesh for the density of states, spin-polarised): 21 s on 16 vCPUs (AMD EPYC).", "r²SCAN+SOC single point with density of states (20 atoms, 98 k-points, 784-point k-mesh for the density of states): 4.5 min on 16 vCPUs (Intel Xeon).", "Together these used 13 vCPU-hours."]}}